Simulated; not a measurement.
{"formula": "Na2Cu2ZrS4", "space_group": "C2/m", "property": "point defect", "of": {"defect": "Al on Zr's site"}, "method": {"name": "r²SCAN supercell at one k-point, searched from several starting structures in PBEsol, corrected for its size, and set against HSE06's band edges", "program": "VASP 6.6.1, with our DFT code for the band edges and the permittivity, and pydefect 0.10.1 for the correction", "known_error": "Twenty-four acceptors' levels were 0.26 eV from measured ones on average, and mostly too deep; formation energies were 0.5 eV off for Schottky and Frenkel pairs, nearly all in halides, and a like calculation of neutral oxygen vacancies was 0.8 eV off."}, "notes": ["Charges from +1 to −1 were calculated, in a supercell of 54 atoms whose images lie 9.5 Å apart. There, at one mean-value k-point, away from Γ, VASP relaxed eight defect structures with PBEsol, and then, with r²SCAN, the best at each charge that the defect held. A relaxation stops, often at its first step in the second functional, once it is predicted to gain under 4 meV more in the first or 8 meV in the second, and that gain is counted. One that runs out of steps may have up to 50 meV left. The size correction (after Kumagai and Oba) uses a static permittivity of 12 to 33 by axis, from our DFT code's perturbation theory with r²SCAN. That functional gives this crystal a direct gap of only 0.11 eV, so the permittivity is a rough one, from a coarse k-mesh that avoids the points of high symmetry.", "The remaining notes are on the crystal's structure and ground state.", "r²SCAN puts Cu's and Ag's filled d levels too high, so such a compound's gap is typically 0.6 to 1.1 eV too narrow, and can close."], "caution": "Some of these results are doubtful; see the notes after them.", "values": {"host_band_gap_eV": 0.73, "stable_charges": [0, -1], "transition_levels": [{"charges": "0/-1", "above_valence_band_eV": 0.07, "below_conduction_band_eV": 0.67, "kind": "probably a shallow acceptor"}], "formation_energy_with_fermi_level_at_valence_band_top_eV": {"0": 1.3, "-1": 1.36}, "formation_energy_with_fermi_level_in_mid_gap_eV": 1.0, "growth_for_these_energies": {"favours_the_defect": "most", "chemical_potentials_from_elements_at_0_K_eV": {"Al": -2.65, "Zr": -4.75}, "in_equilibrium_with": ["solid NaCu₅S₃ from our own calculations", "solid Na₂ZrS₃ from the Materials Project", "solid NaCuZrS₃ from the Materials Project", "solid CuAlS₂ from the Materials Project", "solid NaCu₂S₂ from Alexandria"]}, "unpaired_electrons": {"0": 1, "-1": 0}}, "structure": {"cell": {"a": 13.676, "b": 3.728, "c": 7.068, "beta": 112.45}, "sites": [["Na", "4i", 0.138, 0, 0.5591], ["Cu", "4i", 0.32, 0, 0.0116], ["Zr", "2a", 0, 0, 0], ["S", "4i", 0.2045, 0, 0.2008], ["S", "4i", 0.4891, 0, 0.2469]], "relaxed_in": "r²SCAN", "starting_structure": "a calculated one from the Materials Project"}, "ground_state": {"method": "r²SCAN", "program": "our DFT code", "energy_above_hull_meV_per_atom": 1, "magnetic_order": "none"}, "notes_on_the_results": {"notes": ["Aligned by the mean electrostatic potential, HSE06's valence-band top lies 0.56 eV below r²SCAN's, and its conduction-band bottom 0.06 eV above r²SCAN's, whose gap is 0.11 eV with the supercell's settings. Unless it is said below, a deep level stays put while those edges move, so its depth changes by that edge's shift.", "At a charge of 0 the hole has a wide orbital made of the band's own states, so that hole's energy is counted from the valence-band top, and moves with it from r²SCAN to HSE06.", "At a charge of −1, it has 6 S at 2.48 Å and 4 Cu at 3.23 Å, where Zr had 6 S at 2.60 Å and 4 Cu at 3.11 Å. At a charge of 0, with one unpaired electron, it has 6 S at 2.48 Å and 4 Cu at 3.23 Å, where Zr had 6 S at 2.60 Å and 4 Cu at 3.11 Å.", "Not every starting structure settled in the search for a distortion that traps a hole at a charge of −1, so a lower state at a charge of 0 may have been missed.", "The level (0/−1) is probably shallow, since nearly all of its depth is the correction for the cell's size. Only the nearest neighbours are listed, so longer bonds may be left out."]}, "run_times": {"this_property": ["Our DFT code, r²SCAN single point (9 atoms, 60 k-points): 8 s on 4 vCPUs (Intel Xeon).", "Our DFT code, HSE06 single point with band energies, 2 runs (9 atoms, 108 k-points): 36 s (bands at 1 k-point) and 93 s (bands at 5 k-points) on 16 vCPUs.", "Our DFT code, HSE06 single point (9 atoms, 108 k-points): 43 s on 16 vCPUs (Intel Xeon).", "Our DFT code, r²SCAN single point with band energies (9 atoms, 108 k-points, bands at 4 k-points): 11 s on 4 vCPUs (Intel Xeon).", "Our DFT code, r²SCAN DFPT permittivity and Born charges with their ground state (9 atoms, 60 k-points): 48 s on 16 vCPUs (AMD EPYC).", "Our DFT code, r²SCAN DFPT Γ-point phonons with their ground state (9 atoms, 60 k-points): 7.0 min on 16 vCPUs (Intel Xeon).", "pydefect, finite-size charge corrections, 7 runs: 2 to 3 s each on 4 vCPUs, summing to 16 s.", "Its runs, timed or not, include those on the perfect crystal, and any on an element, but not those behind its hull of competing phases."]}}